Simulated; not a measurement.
{"formula": "LuBiO3", "space_group": "C2/c", "property": "point defect", "of": {"defect": "Cl on O's site", "site": ["O", "8f", 0.1673, 0.4593, 0.368]}, "method": {"name": "r²SCAN supercell at one k-point, searched from several starting structures in PBEsol, corrected for its size, and set against HSE06's band edges", "program": "VASP 6.6.1, with our DFT code for the band edges and the permittivity, and pydefect 0.10.1 for the correction"}, "notes": ["The remaining notes are on the crystal's structure and ground state.", "With spin–orbit coupling a gap in r²SCAN is usually too narrow, so it needn't be nearer the real one than the gap without."], "caution": "Some of these results are doubtful; see the notes after them.", "structure": {"cell": {"a": 10.25, "b": 6.096, "c": 10.459, "beta": 108.45}, "sites": [["Lu", "4c", 0.25, 0.25, 0], ["Lu", "4e", 0, 0.2497, 0.25], ["Bi", "8f", 0.1362, 0.1689, 0.6347], ["O", "8f", 0.0774, 0.1713, 0.0792], ["O", "8f", 0.1489, 0.0356, 0.8274], ["O", "8f", 0.1673, 0.4593, 0.368]], "relaxed_in": "r²SCAN", "starting_structure": "a calculated one from the Alexandria database"}, "values": {"host_band_gap_eV": 4.1, "stable_charges": [1, 0, -1], "transition_levels": [{"charges": "+1/0", "above_valence_band_eV": 3.2, "below_conduction_band_eV": 0.9, "kind": "electron localised at the defect"}, {"charges": "0/-1", "above_valence_band_eV": null, "below_conduction_band_eV": null}], "formation_energy_with_fermi_level_at_valence_band_top_eV": {"+1": -0.4, "0": 2.81, "-1": 6.51}, "formation_energy_with_fermi_level_in_mid_gap_eV": 1.65, "growth_for_these_energies": {"favours_the_defect": "most", "chemical_potentials_from_elements_at_0_K_eV": {"Cl": -2.68, "O": -2.14}, "in_equilibrium_with": ["the phases into which the crystal would decompose, in its place", "elemental Bi", "solid Bi₂O₃ from the Materials Project", "solid Lu₂O₃ from the Materials Project", "solid LuBi₂O₄Cl from the Materials Project"]}, "unpaired_electrons": {"+1": 0, "0": 1, "-1": 0}, "capture_of_a_carrier": {"charge_before": 0, "captures": "hole", "zero_phonon_line_eV": 3.2, "relaxation_energy_eV": 1.41, "mean_phonon_energy_meV": 31, "huang_rhys_factor": null, "classical_barrier_to_nonradiative_capture_eV": 0.57, "emission_peak_if_radiative_eV": 1.8, "emission_width_at_300_K_eV": 0.67}}, "ground_state": {"method": "r²SCAN", "program": "our DFT code", "energy_above_hull_meV_per_atom": 31, "magnetic_order": "none"}, "notes_on_the_results": {"notes": ["Charges from +1 to −1 were calculated, in a supercell of 60 atoms whose images lie 10.3 Å apart. There, at one mean-value k-point, away from Γ, VASP relaxed 13 defect structures with PBEsol, and then, with r²SCAN, the best at each charge that the defect held. A relaxation stops, often at its first step in the second functional, once it is predicted to gain under 4 meV more in the first or 8 meV in the second, and that gain is counted. One that runs out of steps may have up to 50 meV left. The size correction (after Kumagai and Oba) uses a static permittivity of 14 to 41 by axis. Of three sites it is on the one that is lowest at a charge of +1, by 0.03 and 0.39 eV in PBEsol. Its other charges were started only there, and on another site its levels may differ. Of the six sites that O has, only three were calculated.", "Aligned by the mean electrostatic potential, HSE06's valence-band top lies 0.59 eV below r²SCAN's, and its conduction-band bottom 0.20 eV above r²SCAN's, whose gap is 3.32 eV with the supercell's settings. These values leave out spin–orbit coupling, which narrows the ground state's gap by 0.31 eV. Unless it is said below, a deep level stays put while those edges move, so its depth changes by that edge's shift.", "At the level (+1/0) the electron is localised on a single Bi (one with 1 Cl and 4 O neighbours). Its energy is taken from the orbital that it fills, in the distorted cell with that orbital empty, since r²SCAN would spread it out, and moves with the conduction-band bottom from r²SCAN to HSE06. The level (0/−1) isn't settled, since if the localised electron comes out too deep, it comes out too near the conduction band. The crossing (+1/−1) doesn't depend on that, and lies 3.45 eV above the valence-band top.", "At a charge of +1, it has 2 Lu at 2.54 to 2.58 Å, 1 Bi at 3.03 Å and 1 O at 3.08 Å, where O had 1 Bi at 2.17 Å, 2 Lu at 2.18 to 2.24 Å and 1 O at 3.25 Å, and lies 0.4 Å off the site. At a charge of −1, it has 2 Lu at 2.53 to 2.58 Å, 2 O at 2.90 to 3.00 Å and 1 Bi at 2.93 Å, where O had 1 Bi at 2.17 Å and 2 Lu at 2.18 to 2.24 Å (of which 1 Bi is now 3.47 Å away), and lies 0.9 Å off the site. At a charge of 0 the defect has the localised electron. 61% of its orbital is on one Bi. The Bi's 4 bonds to O, of 2.18 to 2.36 Å, change by between −0.01 and +1.17 Å, and its bond to Cl, of 3.03 Å, lengthens by 0.25 Å. The Bi moves 0.62 Å relative to those neighbours.", "These energies put the crystal 31 meV per atom above its competing phases of other formulas, so it is taken as level with them, which narrows the chemical potentials' range or fixes them.", "At a charge of 0 the defect can capture a hole from the valence-band top, which frees 3.20 eV. The atoms then move, by 11.5 amu^½ Å in mass-weighted distance, and give 1.41 eV to phonons, so the emission peaks at 1.80 eV. Of that relaxation, 0.36 eV is the correction for the cell's size, mostly for the ions' polarisation beyond it. The motion and its forces are only those within the cell. By the forces that set off that motion, the phonons' mean energy is 31 meV, and so the Huang–Rhys factor is 46. That makes the band 0.49 eV wide at half its height in the cold, and 0.67 eV at 300 K. The two states' parabolas cross 0.57 eV up, which is the classical barrier to capture without light. Any error in HSE06's gap passes into these energies. Stiff modes rule the phonons' mean energy, and far softer ones the atoms' motion, so that Huang–Rhys factor can't be trusted. The hole is taken from its band's edge, though by this method it first traps itself in this crystal, by 0.51 eV, which would lower the zero-phonon line by as much. In our tests in GaN, this method's emission peaks were 0.15 to 0.9 eV too low.", "By this method an electron also traps itself in the perfect crystal, by 0.43 eV, so no more than the rest of its depth binds it to the defect.", "These numbers aren't settled, and are only for information. Counted from the valence-band top, the runs put the level (0/−1) at 3.70 eV.", "Cl₂ and O₂ are taken as no richer than at 1000 K and 1 bar, and all else is at 0 K. With the Fermi level less than 0.40 eV above the valence-band top its energy is below zero, so it would form until it had pushed the Fermi level back. The supercell's shape and volume were held, and the strain around this Cl reaches its images, so the formation energies may be too high or too low.", "The charge 0 is stable by only 0.25 eV, which is within this method's error, so it may not be stable at all. Only the nearest neighbours are listed, so longer bonds may be left out. In such a compound of Bi, HSE06's gap may be too wide as well as too narrow, and the levels' depths err with it. The edges' error also passes into the formation energies of charged states, and of those with a shallow or localised carrier.", "The remaining notes are on the crystal's structure and ground state.", "The crystal's relaxation began in space group Cc with 20 atoms in the primitive cell, and ended within 0.03 Å of the higher symmetry of space group C2/c.", "Without spin–orbit coupling, a wide gap in r²SCAN of an oxide of Bi is typically within about 10% of the measured edge of absorption."], "on_the_method": {"known_error": "Twenty donors' levels were 0.15 eV from measured ones on average, but the seven deeper than 0.1 eV were 0.4 off and the worst 1.4; formation energies were 0.5 eV off for Schottky and Frenkel pairs, nearly all in halides, and a like calculation of neutral oxygen vacancies was 0.8 eV off."}}, "run_times": {"this_property": ["Our DFT code, r²SCAN single point (20 atoms, 32 k-points): 19 s on 4 vCPUs (Intel Xeon).", "Our DFT code, r²SCAN single point (20 atoms, 120 k-points): 14 s on 16 vCPUs (AMD EPYC).", "Our DFT code, HSE06 single point with band energies (20 atoms, 18 k-points, bands at 4 k-points): 99 s on 16 vCPUs (AMD EPYC).", "Our DFT code, r²SCAN single point with band energies (20 atoms, 64 k-points, bands at 4 k-points): 33 s on 4 vCPUs (Intel Xeon).", "Our DFT code, r²SCAN DFPT Γ-point phonons, permittivity and Born charges with their ground state (20 atoms, 32 k-points, further k-points of its own for the field's response): 71 s on 16 vCPUs (AMD EPYC).", "Our DFT code, r²SCAN DFPT Γ-point phonons with their ground state (20 atoms, 108 k-points): 2.6 min on 16 vCPUs (AMD EPYC).", "pydefect, finite-size charge corrections, 15 runs: 2 to 3 s each on 4 vCPUs, summing to 31 s.", "Its runs, timed or not, include those on the perfect crystal, and any on an element, but not those behind its hull of competing phases."]}}